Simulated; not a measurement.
{"formula": "C6H16Cu2N2O12", "space_group": "P-1", "property": "orbital make-up of the electronic states", "method": {"name": "r²SCAN+rVV10, with Löwdin's projections of the states", "program": "our DFT code", "known_error": "In our tests on 61 crystals, our DFT code and VASP agreed within 0.05 eV on a centre and 1 point on a share nine times in ten, but another choice of orbitals often changes a share by 10 to 60% of itself, and typically moves a centre by 0.1 eV, or by 0.3 for an early metal's d and 0.7 for a metal's p."}, "notes": ["Our DFT code projects the states on free atoms' orbitals, made orthogonal by Löwdin's method, and our own script averages over energy, so counts and shares are approximate.", "A shell's centre is the mean energy of the middle 80% of its filled states, over all its element's atoms, and its marks are the means around their 10% and 90% points. Its count includes its share of the bonds, so a formally empty shell has one too.", "What a shell has below the lowest energy that is counted, as in the 2s bands of N, O and F, is left out, so its count can be short.", "Energies are from the valence-band top, and states are counted down to −12 eV. A shell may have gaps between its marks, so its centre is a mean and needn't be a level. Weight in a distant band can pull a mark far out, and the centre too.", "The shares of the highest filled and the lowest empty state are means over any states that are degenerate with them. Those within 0.3 eV can differ, since a flatter band nearby can outweigh that state.", "The rest of the states lies in shells that aren't named, such as most elements' outer s, or in no orbital, as between the atoms. Most metals' empty p shells aren't projected on, so their neighbours' counts and shares take in part of that weight.", "The remaining notes are on the crystal's structure and ground state.", "r²SCAN binds monovalent Cu in oxides too weakly against divalent Cu and the metal, by about 0.1 eV for each Cu atom in our test against measurement. So it makes Cu₂O unstable against CuO and Cu, though the real one is stable.", "Without a U, the gap in r²SCAN+rVV10 of a compound with moments on an open d shell can be several times too narrow.", "r²SCAN+rVV10 can choose the wrong magnetic order, or give one to a crystal that really has none."], "values": {"filled_shells": {"N 2p": {"electrons_per_atom": 3.6, "centre_eV": -4.22, "lower_mark_eV": -8.4, "upper_mark_eV": -0.5}, "H 1s": {"electrons_per_atom": 0.4, "centre_eV": -6.92, "lower_mark_eV": -8.9, "upper_mark_eV": -3.0}, "Cu 3d": {"electrons_per_atom": 9.2, "centre_eV": -1.73, "lower_mark_eV": -4.2, "upper_mark_eV": -0.3}, "C 2p": {"electrons_per_atom": 2.2, "centre_eV": -6.11, "lower_mark_eV": -9.3, "upper_mark_eV": -2.4}, "O 2p": {"electrons_per_atom": 4.9, "centre_eV": -4.18, "lower_mark_eV": -8.2, "upper_mark_eV": -1.3}}, "shares_within_0.3_eV_of_the_valence_band_top_percent": {"Cu 3d": 53, "O 2p": 29, "N 2p": 9, "C 2p": 2, "H 1s": 1, "the rest": 6}, "shares_within_0.3_eV_of_the_conduction_band_bottom_percent": {"Cu 3d": 61, "O 2p": 20, "N 2p": 10, "C 2p": 2, "H 1s": 1, "the rest": 7}, "shares_of_the_highest_filled_state_percent": {"Cu 3d": 55, "O 2p": 30, "N 2p": 7, "C 2p": 2, "H 1s": 1, "the rest": 6}, "shares_of_the_lowest_empty_state_percent": {"Cu 3d": 62, "O 2p": 18, "N 2p": 10, "C 2p": 2, "H 1s": 1, "the rest": 7}}, "structure": {"cell": {"a": 6.68, "b": 7.195, "c": 7.797, "alpha": 74.03, "beta": 89.75, "gamma": 67.2}, "sites": [["N", "2i", 0.0608, 0.3856, 0.328], ["H", "2i", 0.1057, 0.7483, 0.7975], ["H", "2i", 0.1398, 0.0688, 0.3381], ["H", "2i", 0.2968, 0.8707, 0.0783], ["H", "2i", 0.322, 0.1081, 0.7881], ["H", "2i", 0.3364, 0.7052, 0.5383], ["H", "2i", 0.4336, 0.1564, 0.6096], ["H", "2i", 0.412, 0.845, 0.6301], ["H", "2i", 0.5111, 0.674, 0.0662], ["Cu", "2i", 0.2353, 0.5363, 0.2348], ["C", "2i", 0.0224, 0.5835, 0.5272], ["C", "2i", 0.0596, 0.2297, 0.2465], ["C", "2i", 0.1834, 0.2476, 0.083], ["O", "2i", 0.1333, 0.6734, 0.4306], ["O", "2i", 0.1945, 0.1334, 0.9859], ["O", "2i", 0.268, 0.3845, 0.0506], ["O", "2i", 0.3814, 0.7173, 0.1308], ["O", "2i", 0.3905, 0.0525, 0.6919], ["O", "2i", 0.4633, 0.72, 0.5853]], "relaxed_in": "r²SCAN+rVV10", "starting_structure": "a measured one from the Crystallography Open Database"}, "ground_state": {"method": "r²SCAN+rVV10", "program": "our DFT code", "energy_above_hull_meV_per_atom": 108, "magnetic_order": "antiferromagnetic"}, "notes_on_the_results": {"notes": ["The remaining notes are on the crystal's structure and ground state.", "Its volume ends 6% smaller than in the measured structure from which it began. The calculation leaves out thermal and zero-point expansion."]}, "run_times": {"this_property": ["Our DFT code, r²SCAN+rVV10 single point with density of states (38 atoms, 4×4×4 k-mesh, 648-point k-mesh for the density of states, spin-polarised): 4.9 min on 16 vCPUs (AMD EPYC)."]}}